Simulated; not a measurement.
{"formula": "Sr2Pd2Al", "space_group": "Fdd2", "property": "barrier to an atom's migration", "of": {"atom": "Sr", "mechanism": "vacancy", "path": "the easiest that leads in all three directions"}, "method": {"name": "r²SCAN in a supercell, on paths from nudged elastic bands in the learned potential PET-MAD", "program": "The DFT code, with UPET 0.3.1 and ASE 3.30 for the paths", "known_error": "For vacancies in eight pure metals in our tests, plain r²SCAN missed measured barriers by 0.12 eV on average."}, "notes": ["The barrier is the least energy, above the lowest form of one isolated vacancy, at which the hops that were found join into one network in three directions. The energy to make the vacancy, its binding to other defects, and zero-point motion are left out.", "The supercell has 50 atoms and repeats every 9.4 Å, with the crystal's lattice held. The vacancy is neutral, since the crystal is a metal.", "The potential's own figures and the size corrections come from structures that the learned potential PET-MAD relaxed and DFT didn't. The potential was trained on r²SCAN.", "Each energy has its own size correction, for the strain between the defect and its periodic copies, which the potential finds in a cell of 300 atoms.", "The search follows a limited number of forms and hops, and can miss a lower path.", "Fixed settings of the search for hops, unless a run says otherwise: BFGS relaxes the defect's forms to 0.015 eV/Å or for 150 steps, whichever comes first. Each hop is first relaxed halfway along, in up to 5 of the roomiest ways past the atoms in between. Only hops that may bear on a barrier, and a few more, get a band, by one of those ways. Another way gets one only if its middle lies below that band's top, so a lower way can be missed. A band starts with 5 to 9 images between its ends, and has springs of 1 eV/Å² and the improved tangent. FIRE moves it to 0.3 eV/Å or for 25 steps, and then, with its top image climbing and looser limits for the others, to 0.04 eV/Å or for 80 steps. A band that passes a resting place is split there. A top image that hasn't settled is then moved on its own, by BFGS. A hop is given up if its ends relax to other places, if over 0.12 eV/Å is left on its top image, or if an atom jumps over 2.2 Å between images. In a larger cell BFGS relaxes each form and saddle to 0.01 eV/Å or for 110 steps, with a saddle kept from moving along its unstable mode, or along its band if none is found. It counts as lost there if its fastest atom's distance to one of its 4 nearest neighbours changes by over 0.3 Å. Any band still running 120 minutes into the search is stopped, and so is any relaxation at 180 minutes.", "Fixed settings of the denser bands in PET-MAD: up to 12 hops that still have no saddle, and may decide the easiest path or the barrier that was asked for, get such bands from two starts, and keep the lower. Those have 7 to 35 images between their ends, whatever number the run has set, and springs of 5 eV/Å². FIRE moves them whole for up to 250 steps, and only then do their top images climb, by BFGS. They are given up 220 minutes into the search, and in this potential the search's other two limits on time are 180 minutes longer than usual.", "Fixed settings of DFT's correction of a hop: it takes up to 10 quasi-Newton steps, which start from the potential's force constants and move no atom over 0.2 Å. They end once the next is predicted to change the energy by under 0.02 eV, or 0.06 after the last that is allowed, and that change is added. A saddle whose first forces reach 0.15 eV/Å (rms) is also tested by a step off it, if any step is left."], "caution": "Some of these results are doubtful; see the notes after them.", "structure": {"cell": {"a": 10.397, "b": 15.699, "c": 6.044}, "sites": [["Sr", "16b", 0.082, 0.2008, 0], ["Pd", "16b", 0.0899, 0.1284, 0.4914], ["Al", "8a", 0, 0, 0.2781]], "relaxed_in": "r²SCAN", "starting_structure": "a measured one from the Crystallography Open Database"}, "values": {"barrier_in_all_three_directions_eV": 0.51, "hops_calculated_in_DFT": [{"between": "two Sr sites", "length_Å": 3.8, "saddle_above_the_lowest_form_eV": 0.48}, {"between": "two Sr sites", "length_Å": 3.83, "saddle_above_the_lowest_form_eV": 0.51}], "neighbours_of_the_moving_atom": {"at_the_limiting_saddle": "2 Pd at 2.85 to 2.88 Å and 2 Al at 3.23 to 3.37 Å", "nearest_other_atom_there": "Sr at 3.63 Å", "nearest_Pd_there_had_they_not_moved": "2.62 Å", "nearest_Pd_when_it_is_on_its_lattice_site": "6 at 3.16 to 3.34 Å"}, "size_correction_in_the_barrier_eV": -0.03, "by_the_learned_potential_alone": {"barrier_in_all_three_directions_eV": 0.61, "energies_along_the_limiting_hop_without_size_correction_eV": [0.0, 0.2, 0.5, 0.64, 0.47, 0.15, 0.0], "limiting_hop_bows_by_Å": 0.0}}, "ground_state": {"method": "r²SCAN", "program": "dft", "energy_above_hull_meV_per_atom": 0, "magnetic_order": "none"}, "notes_on_the_results": {"notes": ["For the vacancy, DFT's energy is that of a structure which the potential relaxed and DFT didn't, since DFT's forces on it were already small. Only hops between Sr's own sites were tried, though in an alloy a path through another element's may be lower.", "On the potential's vacancy and saddle, r²SCAN found forces of 0.05 eV/Å (rms). Relaxing the saddle in r²SCAN moved atoms by up to 0.09 Å. That took 1 step for the saddle.", "Of 4 candidate hops, the potential has a finished band for 3. With no correction for the cell's size, it has the limiting hop's top at 0.64 eV. The lowest hop that this calculation left to the potential is one of 3.82 Å in the ab plane, with its top at 0.71 eV. Those with no finished band include one of 4.30 Å, whose roughly relaxed middle lies at 1.37 eV.", "The easiest path, which crosses the crystal along c, takes 0.48 eV, by a calculation that rests partly on structures which only the potential relaxed.", "In the supercell the potential has 0.47 eV for the saddle that limits its own easiest path, and on the same structures, with no atom moved, a second potential, PET-OMat, has 0.54 eV."]}, "run_times": {"this_property": ["The learned potential PET-MAD, relaxations and nudged elastic bands for a vacancy's hops, then single points of the smaller cell in PET-OMat (49 atoms, at least 3 paths, minima and saddles relaxed again with 299 atoms): 85 s on 16 vCPUs (Intel Xeon).", "The learned potential PET-MAD, finite-difference Hessian to precondition DFT's steps, 3 runs (49 atoms): 37 to 43 s each on 4 vCPUs (AMD EPYC), summing to 2.0 min.", "r²SCAN single point, 5 runs (49 atoms, 48 k-points): 75 s to 1.7 min each on 16 vCPUs (AMD EPYC), summing to 7.4 min.", "Together these used 2.5 vCPU-hours."]}}